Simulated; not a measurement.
{"formula": "TiCoBi", "space_group": "F-43m", "property": "spin–orbit splittings at the band edges", "method": {"name": "r²SCAN with spin–orbit coupling", "program": "dft", "known_error": "In our tests on 11 semiconductors with no atom heavier than tellurium, r²SCAN's split-off energies were typically 5% under the measured ones (in Carrier and Wei, arXiv:cond-mat/0403409), while its gaps are usually too narrow, and its spin splittings have had only one test against measurement (Sakano et al., arXiv:1205.3005)."}, "notes": ["The bands, and so the gap, were made self-consistent with spin–orbit coupling, with no atom moved.", "Coordinates of k are in the reciprocal axes of the conventional cell.", "The remaining notes are on the crystal's structure and ground state.", "r²SCAN puts the magnetic metals Cr, Fe and Co too low in energy beside many of their compounds, so one that has been made can seem unstable, most of all where that element is among its competing phases."], "caution": "The crystal's structure or ground state is in some doubt; see the notes after the results.", "values": {"r²SCAN_gap_without_the_coupling_eV": 1.01, "r²SCAN_gap_with_the_coupling_eV": 0.97, "valence_top_at": "Γ", "conduction_bottom_at": "near k = (1, 0.06, 0)", "valence_split_off_energy_eV": 0.15, "valence_spin_splitting_meV": 0, "conduction_spin_splitting_meV": 29, "conduction_spin_splitting_coefficient_α_eV_Å": 0.24}, "structure": {"cell": {"a": 5.987}, "sites": [["Ti", "4a", 0, 0, 0], ["Co", "4c", 0.25, 0.25, 0.25], ["Bi", "4b", 0.5, 0.5, 0.5]], "relaxed_in": "r²SCAN", "starting_structure": "a calculated one, made by putting other elements into a structure from the Materials Project or the Crystallography Open Database and relaxing it with the learned potential PET-OMat"}, "ground_state": {"method": "r²SCAN", "program": "dft", "energy_above_hull_meV_per_atom": 1, "magnetic_order": "none"}, "notes_on_the_results": {"notes": ["Without the coupling, the valence edge at Γ is a threefold level. With it, the edge there is fourfold, counting spins, and a twofold level lies 148 meV lower, which is the split-off energy.", "Without the coupling, the conduction edge isn't a threefold level that lies clear of the other bands, so it gets no split-off energy.", "Spins at the valence edge: the band's two branches lie within 1 meV of each other. At Γ the level is fourfold, or nearly, so no one linear coefficient describes it.", "Spins at the conduction edge: the band's two branches lie 29 meV apart. The edge lies 0.058 Å⁻¹ from X, where time reversal makes them meet, and 6.6 meV lower than the band there. Near X they part by 2αk, with a linear coefficient α of 0.24 eV Å across [1 0 0] and next to nothing along it. The spins turn the opposite way to k as k goes round the point, in Dresselhaus's pattern. Their component along any one axis makes up at most 50% of their squared length, with each direction of k weighted by its splitting squared. The points that are equivalent to it, or nearly, have other axes, and over them all the share is 33%. Rashba's pattern makes up 0% of the spins' squared length, with the same weights.", "The remaining notes are on the crystal's structure and ground state.", "Spin–orbit coupling narrows the gap in r²SCAN little, if at all. In our tests on such compounds of Pb, Bi or Po, that gap was typically 20 to 30% narrower than HSE06's, which may itself be too wide."]}, "run_times": {"this_property": ["r²SCAN+SOC single point with band energies (3 atoms, 6×6×6 k-mesh, with a search for the band edges over many further k-points): 13 s on 4 vCPUs (AMD EPYC)."]}}